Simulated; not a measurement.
{"formula": "ZnHfN2", "space_group": "I-42d", "property": "orbital make-up of the electronic states", "method": {"name": "r²SCAN, with Löwdin's projections of the states", "program": "our DFT code", "known_error": "In our tests on 61 crystals, our DFT code and VASP agreed within 0.05 eV on a centre and 1 point on a share nine times in ten, but another choice of orbitals often changes a share by 10 to 60% of itself, and typically moves a centre by 0.1 eV, or by 0.3 for an early metal's d and 0.7 for a metal's p."}, "notes": ["Our DFT code projects the states on free atoms' orbitals, made orthogonal by Löwdin's method, and our own script averages over energy, so counts and shares are approximate.", "A shell's centre is the mean energy of the middle 80% of its filled states, over all its element's atoms, and its marks are the means around their 10% and 90% points. Its count includes its share of the bonds, so a formally empty shell has one too.", "What a shell has below the lowest energy that is counted, as in the 2s bands of N, O and F, is left out, so its count can be short.", "In our tests against measurement (in arXiv:1505.05245 and arXiv:2007.11150), r²SCAN put the d states of Zn and Cd 1.6 to 3.2 eV too high.", "Energies are from the valence-band top, and states are counted down to −12 eV, or −17 for Zn 3d. A shell may have gaps between its marks, so its centre is a mean and needn't be a level. Weight in a distant band can pull a mark far out, and the centre too.", "The shares of the highest filled and the lowest empty state are means over any states that are degenerate with them. Those within 0.3 eV can differ, since a flatter band nearby can outweigh that state.", "The rest of the states lies in shells that aren't named, such as most elements' outer s, or in no orbital, as between the atoms. Most metals' empty p shells aren't projected on, so their neighbours' counts and shares take in part of that weight.", "These states are calculated without spin–orbit coupling, which would split Hf 5d.", "The remaining notes are on the crystal's structure and ground state.", "The gap in r²SCAN is typically 20 to 30% too narrow, by our tests."], "structure": {"cell": {"a": 4.701, "c": 9.727}, "sites": [["Zn", "4a", 0, 0, 0], ["Hf", "4b", 0, 0, 0.5], ["N", "8d", 0.2535, 0.25, 0.125]], "relaxed_in": "r²SCAN", "starting_structure": "a calculated one from the Alexandria database"}, "values": {"filled_shells": {"Zn 3d": {"electrons_per_atom": 9.9, "centre_eV": -5.18, "lower_mark_eV": -5.5, "upper_mark_eV": -3.6}, "Hf 5d": {"electrons_per_atom": 2.1, "centre_eV": -2.36, "lower_mark_eV": -4.7, "upper_mark_eV": -0.8}, "N 2p": {"electrons_per_atom": 4.4, "centre_eV": -1.94, "lower_mark_eV": -4.7, "upper_mark_eV": -0.3}}, "shares_within_0.3_eV_of_the_valence_band_top_percent": {"N 2p": 80, "Zn 3d": 9, "Hf 5d": 6, "the rest": 6}, "shares_within_0.3_eV_of_the_conduction_band_bottom_percent": {"Hf 5d": 71, "N 2p": 3, "Zn 3d": 1, "the rest": 25}, "shares_of_the_highest_filled_state_percent": {"N 2p": 83, "Zn 3d": 10, "Hf 5d": 2, "the rest": 6}, "shares_of_the_lowest_empty_state_percent": {"Hf 5d": 75, "Zn 3d": 1, "the rest": 24}}, "ground_state": {"method": "r²SCAN", "program": "our DFT code", "energy_above_hull_meV_per_atom": 86, "magnetic_order": "none"}, "notes_on_the_results": {"notes": ["The remaining notes are on the crystal's structure and ground state.", "The crystal lies 86 meV per atom above another structure of this formula, one from the Materials Project in space group P3m1."]}, "run_times": {"this_property": ["Our DFT code, r²SCAN single point with density of states (8 atoms, 6×6×6 k-mesh, 13×13×13 k-mesh for the density of states): 17 s on 16 vCPUs (AMD EPYC)."]}}